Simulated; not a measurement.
{"material": "amorphous Al₅₂Ti₂₆Zr₁₃Bi₉ oxide", "nominal_atomic_percent": {"Al": 19.29, "Bi": 3.34, "O": 62.89, "Ti": 9.65, "Zr": 4.82}, "how_its_cells_were_made": "The learned potential PET-MAD-S 1.6 cooled 6 melts of about 100 atoms (starting temperature 3300 to 3800 K) at 72 to 83 K/ps, with its pressure corrected to DFT's, to 45% of their starting temperature, and then to 300 K in a few ps. VASP, in r²SCAN+rVV10 without spin, then relaxed each glass's atoms and volume at 0 K. Springs kept the hot anions from pairing. So fast a quench leaves more disorder than a real glass has, and the composition may really crystallise or unmix.", "cell": "Number 1 of 6. One cell's values scatter about the glass's.", "atoms_in_the_cell": {"Al": 19, "Bi": 3, "O": 63, "Ti": 10, "Zr": 5}, "structure": {"method": "A learned potential's quench, last relaxed in r²SCAN+rVV10 by our DFT code.", "cubic_cell_side_angstrom": 10.664, "positions_angstrom": {"Al": [[3.72, 3.19, 3.97], [4.54, 0.01, 3.43], [1.82, 6.77, 6.39], [3.01, 0.85, 5.69], [6.65, 0.93, 8.15], [4.11, 8.32, 4.91], [5.66, 7.17, 6.71], [9.24, 6.09, 4.62], [8.64, 8.5, 5.97], [6.96, 6.18, 0.37], [0.16, 8.46, 8.16], [8.8, 1.99, 9.83], [3.1, 9.15, 7.71], [9.32, 7.38, 10.53], [2.94, 5.84, 3.77], [2.18, 4.33, 0.91], [8.43, 3.33, 6.43], [0.45, 6.37, 1.81], [7.77, 8.57, 8.48]], "Bi": [[0.41, 0.99, 7.64], [10.36, 4.84, 8.55], [0.31, 10.05, 0.45]], "O": [[0.47, 4.74, 0.99], [1.43, 1.63, 5.22], [8.07, 9.42, 4.61], [5.13, 6.5, 0.0], [1.53, 8.39, 7.05], [5.79, 9.27, 0.32], [2.79, 5.71, 10.57], [10.26, 7.0, 8.99], [7.98, 2.12, 8.27], [3.41, 0.64, 10.19], [4.2, 4.16, 8.76], [2.93, 6.3, 7.67], [4.12, 2.23, 5.6], [10.12, 2.84, 6.88], [1.76, 2.62, 7.81], [2.93, 0.25, 7.37], [2.52, 4.38, 4.67], [8.79, 5.95, 0.76], [7.61, 6.66, 4.2], [8.21, 2.34, 2.4], [0.73, 5.37, 6.57], [5.36, 3.94, 4.08], [6.69, 7.2, 1.93], [5.28, 8.94, 3.64], [7.17, 4.6, 2.25], [0.17, 3.09, 3.38], [6.08, 0.62, 6.55], [9.29, 9.13, 7.56], [0.99, 9.59, 9.21], [2.1, 6.2, 2.3], [5.46, 2.08, 8.72], [4.44, 6.05, 2.8], [3.3, 1.52, 3.39], [10.24, 0.34, 3.36], [9.87, 7.36, 5.6], [10.14, 5.83, 3.15], [3.72, 8.61, 9.23], [1.52, 1.21, 1.59], [3.43, 10.05, 4.75], [6.62, 3.53, 6.43], [8.41, 4.68, 7.81], [3.12, 8.43, 1.18], [4.17, 0.05, 1.73], [4.4, 8.46, 6.67], [3.08, 3.61, 2.25], [5.66, 6.02, 8.02], [5.22, 2.46, 1.26], [8.99, 9.25, 10.45], [8.97, 3.37, 0.17], [2.64, 7.19, 4.86], [5.23, 6.7, 5.07], [7.21, 7.96, 6.91], [0.06, 7.79, 0.92], [7.02, 10.09, 8.91], [9.23, 4.4, 5.14], [6.66, 4.41, 10.38], [7.47, 1.25, 0.13], [10.32, 1.19, 9.66], [2.62, 2.95, 10.57], [7.64, 9.86, 2.16], [8.11, 1.88, 5.27], [7.63, 7.34, 9.74], [6.03, 0.96, 3.84]], "Ti": [[7.01, 8.39, 3.22], [6.08, 5.53, 3.59], [3.98, 5.94, 9.01], [7.35, 10.08, 0.28], [6.84, 3.02, 1.1], [6.03, 1.98, 5.45], [0.98, 1.43, 3.3], [4.04, 9.62, 0.08], [3.37, 1.76, 1.35], [3.74, 6.77, 1.16]], "Zr": [[6.33, 4.04, 8.4], [0.6, 3.67, 5.38], [3.4, 2.21, 8.86], [9.35, 4.14, 1.98], [8.22, 0.72, 3.66]]}}, "density": {"method": "The volume that VASP's r²SCAN+rVV10 gave after the learned potential's quench.", "known_error": "It was 4% from the measured density (root mean square) in 45 oxide glasses and dense films.", "g_per_cm3": 4.22}, "thermal_conductivity": {"method": "Calculated by the harmonic theory of Allen and Feldman, in r²SCAN+rVV10 without spin, by our plane-wave PAW DFT code. That relaxed the cell's atoms again at its volume, to 0.003 eV/Å, and found its force constants by perturbation theory, at 500 eV and Γ. They were interpolated to 4×4×4 wavevectors, with the long-ranged forces of the Born charges. A mode's diffusivity sums its couplings to the others by the heat flux, and we gave that sum's delta function a Gaussian's standard deviation of 1.3 meV, which is four spacings of the lower half of the modes. The modes have Bose–Einstein statistics, and the structure is frozen at every temperature. Anharmonicity, the long free paths of sound waves, any electrons' heat and a film's interfaces are left out.", "known_error": "It usually reads low, and it failed its check on films. For about 55 bulk oxide glasses at room temperature, it gave a median 0.8 of the measured value, and 0.65 to 1.1 for eight in ten. About a quarter of those were measured as diffusivities, which we multiplied by our own heat capacities. For 19 oxide and nitride films the median was 0.8 too, but that range was 0.5 to 1.6, and it predicted the changes between one laboratory's films no better than assuming none. In–Zn and In–Ga–Zn oxides read 0.45 to 0.75, and no oxide of Hf or Zr could be checked. Other temperatures are nearly unchecked, and the cold values can be much lower still, as Si₃N₄'s was at 100 K.", "at_300_k_w_per_m_k": 1.06, "along_x_y_and_z_at_300_k_w_per_m_k": [0.973, 1.1, 1.1], "by_temperature_w_per_m_k": {"100 K": 0.45, "150 K": 0.676, "200 K": 0.845, "250 K": 0.969, "300 K": 1.06, "400 K": 1.18, "500 K": 1.24, "600 K": 1.29}}, "dielectric_response": {"method": "Perturbation theory in r²SCAN+rVV10 by our DFT code, on a shifted 2×2×2 mesh, with the ions' part from the harmonic modes at Γ. One soft mode can dominate that part in a cell.", "known_error": "These weren't themselves checked against measurements. In 356 oxide cells both constants were a median 2% above those of a method in VASP, whose static constant erred by about 25% against measured oxides. That one was 1.6 to 1.8 times too high for five of nine films with much La or Zr, and only 0.4 to 0.6 of the four highest measured constants, those of Nb₂O₅, SrTa₂O₆, LaLuO₃ and a bismuth borate.", "electronic_dielectric_constant": 3.91, "static_dielectric_constant": 16.6, "mean_born_charges_e": {"Al": 2.97, "Bi": 3.96, "O": -2.21, "Ti": 4.55, "Zr": 5.09}}, "run_times": ["r²SCAN+rVV10 relaxation, perturbation theory with a field and Allen–Feldman sums in our DFT code (100 atoms): 463 s on 16 vCPUs (AMD EPYC)."]}